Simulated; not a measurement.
{"formula": "C6H6LiNO4", "space_group": "P2_1/c", "property": "Bader charges", "method": {"name": "r²SCAN+rVV10, with Bader's analysis of the density", "program": "our DFT code", "known_error": "In our tests on over 100 crystals, our DFT code's and VASP's mean charges of an element differed by 0.01 e in the median, and by about 0.3 e at most, in perchlorates, where our DFT code's match a calculation with all the electrons."}, "notes": ["Sites are numbered by element in the order of the structure's list, and are given only where an element's atoms differ by 0.05 e or more.", "A Bader charge is not an oxidation state: in a salt it's usually smaller, and in an alloy it also counts how the atoms share the space.", "Our own script averages the atoms' charges, and gives any maximum of the density on a bond between two like atoms of a non-metal or metalloid to those atoms.", "The remaining notes are on the crystal's structure and ground state.", "The gap in r²SCAN+rVV10 is typically 20 to 30% too narrow, by our tests."], "values": {"mean_charges_e": {"Li": 0.9, "C": 0.44, "O": -1.16, "N": -0.73, "H": 0.3}, "charges_of_unlike_sites_e": {"C1": 1.78, "C2": 0.0, "C3": 0.0, "C4": 0.02, "C5": 0.41, "C6": 0.41, "O1": -1.31, "O2": -1.34, "O3": -1.29, "O4": -0.68, "H1": 0.16, "H2": 0.11, "H3": 0.17, "H4": 0.62, "H5": 0.63, "H6": 0.13}, "mean_basin_volumes_Å3": {"Li": 3.0, "C": 9.2, "O": 17.8, "N": 9.6, "H": 4.5}}, "structure": {"cell": {"a": 8.541, "b": 9.93, "c": 7.865, "beta": 89.1}, "sites": [["Li", "4e", 0.0888, 0.1005, 0.0591], ["C", "4e", 0.0506, 0.6518, 0.772], ["C", "4e", 0.1701, 0.6086, 0.8992], ["C", "4e", 0.1883, 0.0268, 0.4401], ["C", "4e", 0.2618, 0.7024, 0.9841], ["C", "4e", 0.2903, 0.0648, 0.5645], ["C", "4e", 0.367, 0.6607, 0.1042], ["O", "4e", 0.0116, 0.2355, 0.2064], ["O", "4e", 0.0201, 0.571, 0.6532], ["O", "4e", 0.3139, 0.1107, 0.0375], ["O", "4e", 0.4735, 0.012, 0.7635], ["N", "4e", 0.3778, 0.5283, 0.1453], ["H", "4e", 0.1204, 0.1044, 0.3779], ["H", "4e", 0.2509, 0.6908, 0.4584], ["H", "4e", 0.3079, 0.168, 0.6039], ["H", "4e", 0.3669, 0.0817, 0.9319], ["H", "4e", 0.383, 0.077, 0.1262], ["H", "4e", 0.4427, 0.7276, 0.1739]], "relaxed_in": "r²SCAN+rVV10", "starting_structure": "a measured one from the Crystallography Open Database"}, "ground_state": {"method": "r²SCAN+rVV10", "program": "our DFT code", "energy_above_hull_meV_per_atom": 256, "magnetic_order": "none"}, "run_times": {"this_property": ["Our DFT code, r²SCAN+rVV10 single point with Bader charges (72 atoms, 60 k-points): 41 s on 16 vCPUs (AMD EPYC)."]}}